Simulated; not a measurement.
{"formula": "Ti5PdZn2", "space_group": "I4/mmm", "property": "Bader charges", "method": {"name": "r²SCAN, with Bader's analysis of the density", "program": "our DFT code", "known_error": "In our tests on over 100 crystals, our DFT code's and VASP's mean charges of an element differed by 0.01 e in the median, and by about 0.3 e at most, in perchlorates, where our DFT code's match a calculation with all the electrons."}, "notes": ["A Bader charge is not an oxidation state: in a salt it's usually smaller, and in an alloy it also counts how the atoms share the space.", "Our own script averages the atoms' charges, and gives any maximum of the density on a bond between two like atoms of a non-metal or metalloid to those atoms.", "Electrons between the atoms, as in an electride, count as an atom's unless the density has a maximum there.", "The remaining notes are on the crystal's structure and ground state.", "r²SCAN can give a metal moments that are too large, or that the real one lacks, and can choose the wrong order."], "values": {"mean_charges_e": {"Ti": 0.83, "Pd": -2.16, "Zn": -1.0}, "mean_basin_volumes_Å3": {"Ti": 13.0, "Pd": 25.5, "Zn": 18.3}}, "structure": {"cell": {"a": 3.89, "c": 16.813}, "sites": [["Ti", "2a", 0, 0, 0], ["Ti", "8g", 0, 0.5, 0.131], ["Pd", "2b", 0, 0, 0.5], ["Zn", "4e", 0, 0, 0.2512]], "relaxed_in": "r²SCAN", "starting_structure": "a calculated one from the Alexandria database"}, "ground_state": {"method": "r²SCAN", "program": "our DFT code", "energy_above_hull_meV_per_atom": 78, "magnetic_order": "antiferromagnetic"}, "run_times": {"this_property": ["Our DFT code, r²SCAN single point with Bader charges (8 atoms, 1,152 k-points, spin-polarised): 53 s on 16 vCPUs (AMD EPYC)."]}}